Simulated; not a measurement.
{"formula": "Bi4Te3Se3", "space_group": "Cm", "property": "Seebeck coefficient against doping and temperature", "of": {"carriers": "holes"}, "method": {"name": "Boltzmann equation at a constant relaxation time, on HSE06's bands with spin–orbit coupling, as our own script fitted them to its levels and r²SCAN's", "program": "The DFT code and BoltzTraP2 26.3.1", "known_error": "In our tests on 16 doped crystals with gaps under 1 eV in r²SCAN, it missed 66 measured coefficients by 20 μV/K in the median, and nine in ten by under 70. Our checks add no k-points between the lines that a note describes, so a value can occasionally be off by several times what they show, above all where many bands cross near an edge, as in a supercell."}, "notes": ["The undoped values hang on the gap, and the coefficient above all on the assumption that electrons and holes have the same relaxation time.", "Each mass is that of one parabolic band with as many holes and the same conductivity or Seebeck coefficient. Those are of the holes alone, and count the undoped crystal's own among them.", "The values without an axis are for grains of all orientations side by side. In so low a symmetry the axes are the conductivity's principal ones, which are found anew at each doping and temperature.", "While one sign of carrier conducts, the coefficient depends on how the relaxation time changes with energy, and not on its length. The second set of values has scattering in proportion to the density of states, which in doped crystals missed measurements by more, nearly always falling short, and sometimes had the wrong sign.", "The highest power factor is sought among the dopings of 10¹⁷ to 10²¹ per cm³ that give the coefficient the carriers' own sign, and leave the Fermi level within 0.5 eV of the gap.", "Doping only moves the Fermi level in the static crystal's bands, which is crude at 10²¹ per cm³. Phonon drag and polarons are left out, and whether the crystal can be so doped or so heated isn't calculated.", "The remaining notes are on the crystal's structure and ground state.", "The ground state's two gaps alone don't show whether spin–orbit coupling has inverted the bands.", "Without spin–orbit coupling, the gap in r²SCAN+rVV10 of a compound of Pb, Bi or Po can be far wider than the real one, as it is in PbTe and Bi₂Te₃.", "With spin–orbit coupling a gap in r²SCAN+rVV10 is usually too narrow, unless the bands are inverted, so it needn't be nearer the real one than the gap without."], "caution": "Some of these results are doubtful; see the notes after them.", "structure": {"cell": {"a": 20.549, "b": 4.264, "c": 7.378, "beta": 96.98}, "sites": [["Bi", "2a", 0, 0, 0], ["Bi", "2a", 0.1828, 0, 0.3901], ["Bi", "2a", 0.4979, 0, 0.4997], ["Bi", "2a", 0.6821, 0, 0.8997], ["Te", "2a", 0.4124, 0, 0.8071], ["Te", "2a", 0.7687, 0, 0.5904], ["Te", "2a", 0.9117, 0, 0.3011], ["Se", "2a", 0.092, 0, 0.6976], ["Se", "2a", 0.2568, 0, 0.0873], ["Se", "2a", 0.5904, 0, 0.1982]], "relaxed_in": "r²SCAN+rVV10", "starting_structure": "a calculated one from the Alexandria database"}, "values": {"net_doping_per_cm3": [1e+18, 1e+19, 1e+20, 1e+21], "seebeck_coefficient_microvolt_per_K": {"300 K": [446, 292, 133, 24], "600 K": [18, 252, 202, 54], "900 K": [-17, 50, 221, 88]}, "seebeck_coefficient_with_scattering_by_density_of_states_microvolt_per_K": {"300 K": [273, 188, 67, -4], "600 K": [-191, -46, 120, 6], "900 K": [-152, -144, 47, 24]}, "seebeck_coefficient_by_axis_microvolt_per_K": {"best conducting": {"300 K": [440, 287, 128, 22], "600 K": [1, 239, 197, 48], "900 K": [-35, 29, 211, 78]}, "second": {"300 K": [437, 288, 130, 20], "600 K": [-24, 226, 198, 51], "900 K": [-54, 8, 209, 84]}, "third": {"300 K": [500, 324, 152, 33], "600 K": [299, 370, 227, 72], "900 K": [261, 297, 271, 114]}}, "conductivity_over_relaxation_time_1e18_per_ohm_m_s": {"300 K": [0.1, 0.95, 8.7, 46], "600 K": [0.76, 1.0, 7.2, 42], "900 K": [2.6, 2.6, 6.2, 38]}, "conductivity_over_relaxation_time_by_axis_1e18_per_ohm_m_s": {"best conducting": {"300 K": [0.14, 1.3, 12, 59], "600 K": [1.1, 1.4, 9.6, 53], "900 K": [3.7, 3.6, 8.1, 47]}, "second": {"300 K": [0.12, 1.1, 10, 50], "600 K": [0.99, 1.2, 8.2, 46], "900 K": [3.5, 3.3, 7.0, 41]}, "third": {"300 K": [0.037, 0.37, 4.0, 30], "600 K": [0.21, 0.44, 3.7, 28], "900 K": [0.71, 0.85, 3.3, 26]}}, "undoped_seebeck_coefficient_microvolt_per_K": {"300 K": -30, "600 K": -20, "900 K": -24}, "undoped_seebeck_coefficient_with_scattering_by_density_of_states_microvolt_per_K": {"300 K": -305, "600 K": -197, "900 K": -152}, "undoped_seebeck_coefficient_by_axis_microvolt_per_K": {"best conducting": {"300 K": -42, "600 K": -37, "900 K": -41}, "second": {"300 K": -71, "600 K": -60, "900 K": -60}, "third": {"300 K": 266, "600 K": 272, "900 K": 256}}, "undoped_conductivity_over_relaxation_time_1e18_per_ohm_m_s": {"300 K": 0.035, "600 K": 0.78, "900 K": 2.6}, "undoped_conductivity_over_relaxation_time_by_axis_1e18_per_ohm_m_s": {"best conducting": {"300 K": 0.051, "600 K": 1.1, "900 K": 3.7}, "second": {"300 K": 0.045, "600 K": 1.0, "900 K": 3.5}, "third": {"300 K": 0.0085, "600 K": 0.2, "900 K": 0.69}}, "undoped_carriers_of_each_sign_per_cm3": {"300 K": 1.5e+17, "600 K": 3.8e+18, "900 K": 1.6e+19}, "fermi_level_below_the_valence_band_top_eV": {"300 K": [-0.07, 0.0, 0.08, 0.28], "600 K": [-0.14, -0.08, 0.04, 0.26], "900 K": [-0.17, -0.15, -0.02, 0.24]}, "conductivity_mass_in_electron_masses": {"300 K": [0.29, 0.3, 0.32, 0.61], "600 K": [0.37, 0.37, 0.39, 0.66], "900 K": [0.47, 0.47, 0.49, 0.74]}, "seebeck_mass_in_electron_masses": {"300 K": [0.91, 0.96, 1.1, 0.78], "600 K": [1.1, 1.1, 1.1, 0.92], "900 K": [1.1, 1.1, 1.1, 1.0]}, "highest_power_factor_over_relaxation_time_1e10_W_per_m_K2_s": {"300 K": 15, "600 K": 31, "900 K": 41}, "doping_at_that_power_factor_per_cm3": {"300 K": 1e+20, "600 K": 2e+20, "900 K": 3e+20}, "seebeck_coefficient_at_that_power_factor_microvolt_per_K": {"300 K": 135, "600 K": 163, "900 K": 162}, "gap_of_these_bands_eV": 0.21}, "ground_state": {"method": "r²SCAN+rVV10", "program": "dft", "energy_above_hull_meV_per_atom": 1, "magnetic_order": "none"}, "notes_on_the_results": {"notes": ["The bands are r²SCAN's, corrected by a fit to HSE06's own levels at 36 k-points. Near the edges the fit misses a point that is left out of it by about 3 meV, on average.", "The bands have a gap of 0.21 eV, against a gap of 0.18 eV in r²SCAN with spin–orbit coupling. HSE06 was made self-consistent on a thin k-mesh, which can widen a narrow gap by about 0.05 eV.", "Within 0.3 eV of their top, the valence bands have maxima at a point near k = (0.19, 0, −0.06) (2 valleys, in one spin–orbit branch) and at Γ (one valley, in one spin–orbit branch, 0.05 eV lower). Here k is in the reciprocal axes of the conventional cell. Valleys with a barrier of under 15 meV between them count as one. Where the coupling parts the spins, a valley that is named for a point may lie beside it. Where two bands cross, the interpolation can make the crossing look like a valley.", "The sums count the calculated bands' states within 1.2 eV of the band edges, with BoltzTraP2's limit on the Fermi function's argument (fd._FD_XMAX) set to 60. For the second set, our script finds the mean squared velocity at each energy in bins of 0.005 meV, on up to eight randomly shifted k-meshes.", "BoltzTraP2 interpolated the bands from 1,271 k-points that symmetry leaves distinct, and misses further points near the edges by about 1 meV. The crystal's lattice planes lie up to 10.2 Å apart, so each k-point near a band edge was put on a line of 12 across the zone, at right angles to those planes. As a check, the sums were repeated with lines of half as many, and with a Fourier series that is smoother from one line to the next, and on a coarser mesh of the interpolated bands, each time with other random shifts. That changes the given tables of Seebeck coefficients and conductivities by 3% or less, with a coefficient's size taken as at least 86 μV/K and at most 500.", "The undoped crystal's own electrons and holes change the coefficient by 10 μV/K or more up to 10¹⁸ per cm³ at 300 K, up to 10¹⁹ at 600 K and up to 10²⁰ at 900 K, and the second set's often at heavier doping and lower temperature too. Those values, of which some even have their sign reversed, hang on the gap, and on giving electrons and holes the same relaxation time."]}, "run_times": {"this_property": ["r²SCAN single point, 2 runs (10 atoms): 12 s (36 k-points) and 26 s (135 k-points) on 4 vCPUs (AMD EPYC).", "r²SCAN single point with band energies (10 atoms, 100 k-points, bands at 127 k-points): 24 s on 16 vCPUs (AMD EPYC).", "r²SCAN single point with band energies (10 atoms, 100 k-points, bands at 5 k-points): 21 s on 4 vCPUs (AMD EPYC).", "r²SCAN+SOC single point with band energies, 10 runs (10 atoms, 60 k-points): from 23 s (bands at 6 k-points) to 63 s (bands at 70 k-points) on 16 vCPUs (AMD EPYC), summing to 7.9 min.", "Gaussian-process model of a hybrid's correction to the bands, 3 runs: 3 to 5 s each on 4 vCPUs (AMD EPYC), summing to 11 s.", "HSE06+SOC single point with band energies, 3 runs (10 atoms, 15 k-points, light settings): from 92 s (bands at 9 k-points) to 2.5 min (bands at 12 k-points) on 32 vCPUs (AMD EPYC), summing to 5.6 min.", "r²SCAN+SOC single point with band energies, 9 runs (10 atoms, 60 k-points): from 64 s to 5.8 min (both of those: bands at 88 k-points) on 16 vCPUs (Intel Xeon), summing to 19 min.", "BoltzTraP2, band interpolation and Boltzmann transport, 4 runs (10 atoms, 16 bands): from 37 s to 1.7 min (both of those: 1,271 irreducible k-points) on 4 vCPUs (AMD EPYC), summing to 5.0 min.", "BoltzTraP2, band interpolation and search for valleys (10 atoms, 16 bands, 482 irreducible k-points): 18 s on 4 vCPUs (AMD EPYC).", "Together these used 11 vCPU-hours."]}}